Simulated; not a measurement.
{"formula": "Pt3Cu2Au", "space_group": "Fddd", "property": "Mössbauer parameters", "of": {"nucleus": "197Au"}, "method": {"name": "r²SCAN", "program": "dft", "known_error": "Those of linear gold(I) were 11 to 38% too small, and those of square-planar gold(III) up to 1.9 mm/s off, most of all where the measured one is near zero."}, "notes": ["Spin–orbit coupling is left out, which can move the gradients at and beside Pt and Au. In our tests it moved some heavy elements' by next to nothing, and Bi's in Bi₂Se₃ by over half.", "Where the asymmetry is near 1, the signs and Vzz's axis say little."], "structure": {"origin_choice": 2, "cell": {"a": 5.513, "b": 7.701, "c": 16.46}, "sites": [["Pt", "8a", 0.125, 0.125, 0.125], ["Pt", "16g", 0.125, 0.125, 0.2878], ["Cu", "16g", 0.125, 0.125, 0.4568], ["Au", "8b", 0.125, 0.125, 0.625]], "relaxed_in": "r²SCAN", "starting_structure": "a calculated one from the Alexandria database"}, "values": {"sites": {"Au": {"isomer_shift_mm_per_s": null, "quadrupole_splitting_mm_per_s": 0.94, "Vzz_1e21_V_per_m2": 7.83, "asymmetry": 0.93, "Vzz_axis": "along c (towards a neighbouring Cu)"}}}, "ground_state": {"method": "r²SCAN", "program": "dft", "energy_above_hull_meV_per_atom": 37, "magnetic_order": "none"}, "notes_on_the_results": {"notes": ["The parameters are for atoms at rest. Velocities are for the γ ray of 77.3 keV. The splitting has the sign of eQVzz, for the ground level's tabulated quadrupole moment Q of +547 mb (Stone, IAEA, INDC(NDS)-0833, 2021).", "At Au the isomer shift comes out as +0.69 mm/s.", "By Löwdin's projections in the DFT code, Au's d orbitals hold 9.73 electrons, and dxy + dx²−y² − (dxz + dyz)/2 − dz² is −0.03, with z along the axis of Vzz. These counts move charge from anions to cations, so they compare only between sites with like neighbours, and to about 0.03 electron. A positive imbalance makes Vzz more positive, but uneven p orbitals, which aren't counted, often outweigh it.", "The isomer shift is against a source in Pt, from the density at the nucleus by a straight line that is fitted to the measured shifts of 12 sites. It misses those by nearly a fifth of their range, so the shift isn't given as a value."]}, "run_times": {"this_property": ["r²SCAN single point with electric field gradients (12 atoms, 1,080 k-points): 2.2 min on 4 vCPUs (Intel Xeon).", "r²SCAN single point with electric field gradients on a coarser k-mesh as a check (12 atoms, 495 k-points): 32 s on 4 vCPUs (Intel Xeon).", "r²SCAN single point (12 atoms, 495 k-points): 44 s on 4 vCPUs (AMD EPYC).", "Together these used 14 vCPU-minutes."]}}